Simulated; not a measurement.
{"formula": "InNbO4", "space_group": "C2/m", "property": "point defect", "of": {"defect": "interstitial H"}, "method": {"name": "r²SCAN supercell at one k-point, searched from several starting structures in PBEsol, corrected for its size, and set against HSE06's band edges", "program": "VASP 6.6.1, with our DFT code for the band edges and the permittivity, and pydefect 0.10.1 for the correction"}, "notes": ["Charges from +1 to −3 were calculated, in a supercell of 72 atoms whose images lie 9.9 Å apart. There, at one mean-value k-point, away from Γ, VASP relaxed 17 defect structures with PBEsol, and then, with r²SCAN, the best at each charge that the defect held. A relaxation stops, often at its first step in the second functional, once it is predicted to gain under 4 meV more in the first or 8 meV in the second, and that gain is counted. One that runs out of steps may have up to 50 meV left. The size correction (after Kumagai and Oba) uses a static permittivity of 11 to 32 by axis.", "A charge more negative than −1 would be unusual for this defect, and isn't counted. Its last electrons may be trapped on the host's atoms beside it. Whether a charge more negative than −1 is stable isn't known, since that turns on an energy that this method can't give.", "The remaining notes are on the crystal's structure and ground state.", "In a wide-gap oxide of Ti, V, Nb, Ta, Mo or W, the gap in r²SCAN is typically 0 to 15% below the measured edge of absorption, by our tests."], "caution": "Some of these results are doubtful; see the notes after them.", "values": {"host_band_gap_eV": 5.05, "stable_charges": [1, 0, -1], "further_charges_may_be_stable": true, "transition_levels": [{"charges": "+1/0", "above_valence_band_eV": 4.08, "below_conduction_band_eV": 0.97}, {"charges": "0/-1", "above_valence_band_eV": 4.26, "below_conduction_band_eV": 0.8}], "formation_energy_with_fermi_level_at_valence_band_top_eV": {"+1": -2.42, "0": 1.66, "-1": 5.92}, "formation_energy_with_fermi_level_in_mid_gap_eV": 0.1, "growth_for_these_energies": {"favours_the_defect": "most", "chemical_potentials_from_elements_at_0_K_eV": {"H": -0.71}, "in_equilibrium_with": ["H₂ gas at 1000 K and 1 bar"]}, "unpaired_electrons": {"+1": 0, "0": 1, "-1": 0}, "capture_of_a_carrier": {"charge_before": 0, "captures": "hole", "zero_phonon_line_eV": 4.08, "relaxation_energy_eV": 0.7, "mean_phonon_energy_meV": 94, "huang_rhys_factor": 7.4, "classical_barrier_to_nonradiative_capture_eV": 4.12, "emission_peak_if_radiative_eV": 3.39, "emission_width_at_300_K_eV": 0.62}}, "structure": {"cell": {"a": 13.252, "b": 3.89, "c": 6.967, "beta": 107.35}, "sites": [["In", "4i", 0.1942, 0, 0.2986], ["Nb", "4i", 0.0985, 0, 0.7177], ["O", "4i", 0.0502, 0, 0.3695], ["O", "4i", 0.1312, 0, 0.9877], ["O", "4i", 0.2468, 0, 0.6472], ["O", "4i", 0.3731, 0, 0.3051]], "relaxed_in": "r²SCAN", "starting_structure": "a calculated one from the Open Quantum Materials Database"}, "ground_state": {"method": "r²SCAN", "program": "our DFT code", "energy_above_hull_meV_per_atom": 45, "magnetic_order": "none"}, "notes_on_the_results": {"notes": ["Aligned by the mean electrostatic potential, HSE06's valence-band top lies 0.71 eV below r²SCAN's, and its conduction-band bottom 0.40 eV above r²SCAN's, whose gap is 3.94 eV with the supercell's settings. Unless it is said below, a deep level stays put while those edges move, so its depth changes by that edge's shift.", "At a charge of +1, it has 1 O at 1.02 Å. At a charge of 0, with one unpaired electron and 66% of the atoms' spin on one Nb, it has 1 O at 0.99 Å. At a charge of −1, it has 1 Nb at 1.92 Å, 1 In at 2.04 Å and 1 O at 2.29 Å, and one O atom has moved 1.1 Å away from it. At a charge of −2, with one unpaired electron and 36% of the atoms' spin on one Nb, it has 1 In at 1.96 Å, 1 Nb at 2.00 Å and 1 O at 2.35 Å, and one O atom has moved 1.1 Å away from it. At a charge of −3, it has 1 In at 1.97 Å, 1 Nb at 2.00 Å and 1 O at 2.35 Å, and one O atom has moved 1.1 Å away from it.", "At a charge of 0 the defect can capture a hole from the valence-band top, which frees 4.08 eV. The atoms then move, by 1.4 amu^½ Å in mass-weighted distance, and give 0.70 eV to phonons, so the emission peaks at 3.39 eV. Of that relaxation, 0.31 eV is the correction for the cell's size, mostly for the ions' polarisation beyond it. The motion and its forces are only those within the cell. By the forces that set off that motion, the phonons' mean energy is 94 meV, and so the Huang–Rhys factor is 7.4. That makes the band 0.60 eV wide at half its height in the cold, and 0.62 eV at 300 K. The two states' parabolas cross 4.1 eV up, which is the classical barrier to capture without light. Any error in HSE06's gap passes into these energies. Stiff modes rule the phonons' mean energy, so the Huang–Rhys factor is a lower bound. The hole is taken from its band's edge, though by this method it first traps itself in this crystal, by 0.64 eV, which would lower the zero-phonon line by as much. In our tests in GaN, this method's emission peaks were 0.15 to 0.9 eV too low.", "These numbers aren't settled, and are only for information. With the Fermi level at the valence-band top, the formation energy came out at 10.48 eV at a charge of −2 and 15.18 eV at −3. Counted from the valence-band top, the runs put the level (−1/−2) at 4.56 eV and the level (−2/−3) at 4.69 eV.", "H₂ is taken as no richer than at 1000 K and 1 bar, and all else is at 0 K. Steam and hydrogen's other gaseous compounds are counted only as solids at 0 K, so in a crystal that hydrogen reduces easily the true formation energy is higher. With the Fermi level less than 2.42 eV above the valence-band top its energy is below zero, so it would form until it had pushed the Fermi level back.", "The charge 0 is stable by only 0.09 eV, which is within this method's error, so it may not be stable at all. Only its likeliest places were calculated, so a lower one may have been missed. Only the nearest neighbours are listed, so longer bonds may be left out. In such a compound of Nb, HSE06's gap may be too wide as well as too narrow, and the levels' depths err with it. The edges' error also passes into the formation energies of charged states, and of those with a shallow or localised carrier.", "The remaining notes are on the crystal's structure and ground state.", "The crystal lies 45 meV per atom above another structure of this formula, a measured one (COD 1524100) in space group P2/c."], "on_the_method": {"known_error": "This sort of defect wasn't checked systematically, but donors' levels deeper than 0.1 eV were 0.4 eV from measured ones on average, and anion vacancies' 0.6 eV; formation energies were 0.5 eV off for Schottky and Frenkel pairs, nearly all in halides, and a like calculation of neutral oxygen vacancies was 0.8 eV off."}}, "run_times": {"this_property": ["Our DFT code, r²SCAN single point (12 atoms, 72 k-points): 7 s on 4 vCPUs (Intel Xeon).", "Our DFT code, HSE06 single point with band energies (12 atoms, 36 k-points, bands at 5 k-points): 40 s on 16 vCPUs (Intel Xeon).", "Our DFT code, r²SCAN single point with band energies (12 atoms, 135 k-points, bands at 4 k-points): 13 s on 4 vCPUs (Intel Xeon).", "Our DFT code, r²SCAN DFPT Γ-point phonons, permittivity and Born charges with their ground state (12 atoms, 72 k-points, further k-points of its own for the field's response): 22 s on 16 vCPUs (AMD EPYC).", "pydefect, finite-size charge corrections, 21 runs: 2 to 4 s each on 4 vCPUs, summing to 49 s.", "Its runs, timed or not, include those on the perfect crystal, and any on an element, but not those behind its hull of competing phases."]}}